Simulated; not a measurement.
{"formula": "MnTeS", "space_group": "P3m1", "property": "electric field gradients and quadrupole couplings", "method": {"name": "r²SCAN+rVV10", "program": "dft", "known_error": "In our tests on 74 crystals, none a known magnet or with a U, 83 quadrupole couplings lay typically 10% from the measured ones, but small ones can be far off, and in four salts with nearly degenerate d orbitals Fe's Mössbauer splittings were mostly 1.6 to 3 times too large."}, "notes": ["The gradients are for atoms at rest. Vzz is the tensor's principal value of largest size. A coupling is the size of eQVzz/h, for the isotope's tabulated quadrupole moment Q (Stone, IAEA, INDC(NDS)-0833, 2021).", "Spin–orbit coupling is left out, which can move the gradients at and beside Te. In our tests it moved some heavy elements' by next to nothing, and Bi's in Bi₂Se₃ by over half.", "The gradients are those of the magnetic state, whose order, uneven filling of the orbitals or slight distortion can give a site a gradient or an asymmetry that the structure's symmetry forbids. Where it makes a site's atoms differ, the largest is given. An NQR line leaves out the hyperfine field of that order, which would split it.", "The remaining notes are on the crystal's structure and ground state.", "Without a U, r²SCAN+rVV10 can turn an insulating sulfide or selenide with moments into a metal, as r²SCAN did GaV₄S₈ in our tests, though most such metals had no gap in HSE06 either.", "r²SCAN+rVV10 can give a metal moments that are too large, or that the real one lacks, and can choose the wrong order.", "r²SCAN's large moments on Mn made several metals' volumes over 5% too large in our tests."], "caution": "Some of these results are doubtful; see the notes after them.", "structure": {"cell": {"a": 3.62, "c": 5.772}, "sites": [["Mn", "1a", 0, 0, 0], ["Te", "1b", "1/3", "2/3", 0.2944], ["S", "1c", "2/3", "1/3", 0.8017]], "relaxed_in": "r²SCAN+rVV10", "starting_structure": "a calculated one from the Alexandria database"}, "values": {"sites": {"Mn": {"Vzz_1e21_V_per_m2": 0.94, "asymmetry": 0.0, "Vzz_axis": "along c", "isotope": "55Mn", "quadrupole_coupling_size_MHz": 7.53, "highest_NQR_line_MHz": 2.26}, "Te": {"Vzz_1e21_V_per_m2": -7.12, "asymmetry": 0.0}, "S": {"Vzz_1e21_V_per_m2": 0.52, "asymmetry": 0.0, "isotope": "33S", "quadrupole_coupling_size_MHz": 0.865, "highest_NQR_line_MHz": 0.432}}}, "ground_state": {"method": "r²SCAN+rVV10", "program": "dft", "energy_above_hull_meV_per_atom": 153, "magnetic_order": "ferromagnetic"}, "notes_on_the_results": {"notes": ["By Löwdin's projections, Mn's d orbitals hold 5.47 electrons, and dxy + dx²−y² − (dxz + dyz)/2 − dz² is −0.02, with z along the axis of Vzz. These counts move charge from anions to cations, so they compare only between sites with like neighbours, and to about 0.03 electron. A positive imbalance makes Vzz more positive, but uneven p orbitals, which aren't counted, often outweigh it.", "At Te and S, a coarser mesh of k-points may change the gradient by up to a quarter, or by 0.04 × 10²¹ V/m² where it is small.", "The remaining notes are on the crystal's structure and ground state.", "Another structure of this formula, one built by analogy with a form of ReTeS, in space group F-43m, lies 38 meV per atom below the crystal."]}, "run_times": {"this_property": ["r²SCAN+rVV10 single point with electric field gradients, 2 runs (3 atoms, spin-polarised): 50 s (7,098 k-points) and 2.0 min (18,432 k-points) on 16 vCPUs (Intel Xeon).", "r²SCAN+rVV10 single point (3 atoms, 3,600 k-points, spin-polarised): 49 s on 16 vCPUs (Intel Xeon).", "Together these used 59 vCPU-minutes."]}}